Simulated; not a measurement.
{"formula": "KCaAsO4·8H2O", "space_group": "Amm2", "property": "electric field gradients and quadrupole couplings", "method": {"name": "r²SCAN+rVV10", "program": "dft", "known_error": "In our tests on 74 crystals, 83 quadrupole couplings of various elements lay typically 10% from the measured ones, and within 25% four times in five, though small ones can be far off."}, "notes": ["The gradients are for atoms at rest. Vzz is the tensor's principal value of largest size. A coupling is the size of eQVzz/h, for the isotope's tabulated quadrupole moment Q (Stone, IAEA, INDC(NDS)-0833, 2021). A site's number counts its element's sites in the structure's order.", "Our tests had no ²H. Where water or a CH₃, NH₃ or NH₄ group turns, a measured coupling is an average, and can be far smaller.", "The remaining notes are on the crystal's structure and ground state.", "The gap in r²SCAN+rVV10 is typically 20 to 30% too narrow, by our tests."], "caution": "Some of these results are doubtful; see the notes after them.", "structure": {"cell": {"a": 7.055, "b": 7.052, "c": 11.568}, "sites": [["K", "2a", 0, 0, -0.0012], ["Ca", "2a", 0, 0, 0.3077], ["H", "8f", 0.1111, 0.1477, 0.6587], ["H", "8f", 0.2709, 0.1506, 0.482], ["H", "8f", 0.3243, 0.2456, 0.8653], ["H", "8f", 0.3564, 0.1103, 0.2013], ["As", "2b", 0.5, 0, 0.6837], ["O", "4c", 0.2786, 0, 0.1811], ["O", "4c", 0.3005, 0, 0.6021], ["O", "4d", 0, 0.2225, 0.6812], ["O", "4e", 0.5, 0.2009, 0.7642], ["O", "8f", 0.2169, 0.2131, 0.4136]], "relaxed_in": "r²SCAN+rVV10", "starting_structure": "a calculated one from the Materials Project"}, "values": {"sites": {"K": {"Vzz_1e21_V_per_m2": -1.69, "asymmetry": 0.82, "isotope": "39K", "quadrupole_coupling_size_MHz": 2.47, "highest_NQR_line_MHz": 1.37}, "Ca": {"Vzz_1e21_V_per_m2": 1.64, "asymmetry": 0.4, "isotope": "43Ca", "quadrupole_coupling_size_MHz": 1.62, "highest_NQR_line_MHz": 0.341}, "H1": {"Vzz_1e21_V_per_m2": 3.41, "asymmetry": 0.14, "isotope": "2H", "quadrupole_coupling_size_MHz": 0.236, "highest_NQR_line_MHz": 0.185}, "H2": {"Vzz_1e21_V_per_m2": 3.33, "asymmetry": 0.12, "isotope": "2H", "quadrupole_coupling_size_MHz": 0.23, "highest_NQR_line_MHz": 0.179}, "H3": {"Vzz_1e21_V_per_m2": 3.22, "asymmetry": 0.12, "isotope": "2H", "quadrupole_coupling_size_MHz": 0.222, "highest_NQR_line_MHz": 0.174}, "H4": {"Vzz_1e21_V_per_m2": 3.44, "asymmetry": 0.13, "isotope": "2H", "quadrupole_coupling_size_MHz": 0.238, "highest_NQR_line_MHz": 0.186}, "As": {"Vzz_1e21_V_per_m2": 1.61, "asymmetry": 0.07, "Vzz_axis": "along c", "isotope": "75As", "quadrupole_coupling_size_MHz": 12.1, "highest_NQR_line_MHz": 6.04}, "O1": {"Vzz_1e21_V_per_m2": -13.2, "asymmetry": 0.87, "isotope": "17O", "quadrupole_coupling_size_MHz": 8.17, "highest_NQR_line_MHz": 2.21}, "O2": {"Vzz_1e21_V_per_m2": 11.9, "asymmetry": 0.09, "isotope": "17O", "quadrupole_coupling_size_MHz": 7.36, "highest_NQR_line_MHz": 2.21}, "O3": {"Vzz_1e21_V_per_m2": -13.8, "asymmetry": 0.81, "isotope": "17O", "quadrupole_coupling_size_MHz": 8.55, "highest_NQR_line_MHz": 2.34}, "O4": {"Vzz_1e21_V_per_m2": 12.1, "asymmetry": 0.05, "isotope": "17O", "quadrupole_coupling_size_MHz": 7.47, "highest_NQR_line_MHz": 2.24}, "O5": {"Vzz_1e21_V_per_m2": -12.9, "asymmetry": 0.83, "isotope": "17O", "quadrupole_coupling_size_MHz": 8.0, "highest_NQR_line_MHz": 2.17}}}, "ground_state": {"method": "r²SCAN+rVV10", "program": "dft", "energy_above_hull_meV_per_atom": 0, "magnetic_order": "none"}, "notes_on_the_results": {"notes": ["By Löwdin's projections, As's p orbital along the axis of Vzz holds 0.67 electrons, and the two across it 0.67 each on average. These counts move charge from anions to cations, so they compare only between sites with like neighbours, and to about 0.03 electron. In our tests an imbalance of under 0.2 electron followed the gradient poorly.", "Where the asymmetry is near 1, Vzz's sign and axis say little."]}, "run_times": {"this_property": ["r²SCAN+rVV10 single point with electric field gradients (31 atoms, 128 k-points): 18 s on 16 vCPUs (Intel Xeon).", "r²SCAN+rVV10 single point (31 atoms, 128 k-points): 20 s on 16 vCPUs (Intel Xeon).", "Together these used 10 vCPU-minutes."]}}